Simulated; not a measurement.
{"material": "amorphous SiO₂/largely crystalline HfO₂ with an oxide layer of 75% Sr and 25% Zr", "family": "dipole layers between amorphous silica and largely crystalline hafnia", "design": {"dopant": "Sr", "codopant": "Zr", "share": 25}, "added_cations_1e14_per_cm2": {"Sr": 5.44, "Zr": 1.81}, "method": "Learned potentials made this structure. NEP89 quenched the two films, and PET-MAD relaxed them, and then, with every mass set to 25 u, melted the middle of the stack at 5000 K, held it at 3200 K for 4.5 ps, cooled it to 1400 K in 9 ps and then to 100 K, and relaxed it. r²SCAN at 500 eV (PAW, Γ point, dipole correction) then relaxed it for up to 12 steps, towards 0.12 eV/Å. Atoms tagged 0 stayed where the potentials put them, and those tagged 2 moved as one body. The undoped stacks' and crystalline oxides' values were calculated beforehand in the DFT code, with the same PAW files. A threshold shift is the vacuum step of a blank, which is the same stack with a layer of HfO₂, less this stack's.", "check_against_measurements": "This method missed its check: for six elements, differences between mean shifts were 0.32 V off, where 0.25 was allowed and predicting no change gives 0.44. That supports a large change's direction, and not its size. The other quantities are unchecked. Measured with Sr alone, in other stacks: the most negative of five caps of unknown dose (Kirsch et al., Applied Physics Letters, 2008), whose shifts were 0.25 to 0.6 V in size (Sivasubramani et al., VLSI Symposium 2007). No measured shift was compared for Zr.", "limits": "There is no silicon channel, gate metal or fixed charge, and the layer was put at the interface by hand. The potentials have no explicit long-range electrostatics. PET-MAD's energies favour large dipoles more than r²SCAN's do, so it probably exaggerates differences between layers. The slab's free faces can set its gap. The melt's height is fixed by an assumed volume for each oxide, which the added thickness mostly repeats.", "note": "This is one small glass. Its step scatters from glass to glass by 0.6 to 1.2 V, depending on the layer, so only the mean of many is a prediction. A state's shares are as the DFT code divides it among the atoms, and another division would give other shares.", "zero_of_the_shifts": "The blank only adds HfO₂ to HfO₂, which should shift nothing, yet its vacuum step lies 0.26 ± 0.05 V from that of the stack with no layer, for an unknown cause. So the zero of these shifts is unsure by about that much, and those from the blank were mostly more negative than the measured ones.", "threshold_shift_of_all_cells_V": {"mean": -1.057, "standard_error": 0.075, "cells": 128, "mean_from_the_stack_with_no_layer": -0.793}, "r2SCAN": {"vacuum_step_hafnia_less_silica_eV": -0.095, "slab_gap_eV": 3.771, "highest_filled_state_shares": {"O": 0.96, "Si": 0.0, "Hf": 0.04, "Sr": 0.0, "Zr": 0.0}, "lowest_empty_state_shares": {"O": 0.53, "Si": 0.04, "Hf": 0.33, "Sr": 0.06, "Zr": 0.04}, "threshold_shift_V": -1.367, "largest_force_left_eV_per_angstrom": 0.05, "dopants": {"Sr": {"effective_coordination_number": 6.05, "oxygen_bond_angstrom": 2.585, "share_of_its_oxygens_on_Si": 0.56, "share_of_its_oxygens_on_Hf": 0.64}, "Zr": {"effective_coordination_number": 4.38, "oxygen_bond_angstrom": 2.052, "share_of_its_oxygens_on_Si": 0.12, "share_of_its_oxygens_on_Hf": 0.75}}, "Si_O_Si_bridges": 40, "oxygens_on_one_Si": 16, "O_O_bonds": 0}, "structure_from_the_learned_potentials": {"cell_angstrom": [10.5, 10.5, 29.0], "elements": "O Si O O O O O O O O O O O Si Si Si O O Si Si O O O O Si Si O Si Si O Si O Si O O O O Si O Si Si O O O Si O O O O O Si O O O O O O O Si O Si O Si O O Si Si Si Si O O O Hf O O Hf Hf O O O O O O O O O O O O Hf O O O Hf O Hf O O O O O O Hf O Hf O O Hf Hf Hf O O Hf O O O Hf Hf O O O O Hf O Hf Hf O Hf O Hf O Hf O O Hf Hf O O O Hf O O O Hf O Sr Sr Sr Sr O Sr Zr O Zr O O Sr O O O O O", "tags": "011001110001000011001101111100011001001110000010100101100001111000110011111211222221112122211112112122211122112122221122112121221122211222111212111111111111111111", "positions_angstrom": [[9.02, 7.674, 6.124], [7.714, 9.472, 11.868], [4.004, 3.293, 11.399], [6.569, 7.898, 8.734], [5.704, 0.952, 7.776], [7.444, 10.216, 10.391], [6.51, 9.499, 12.932], [2.599, 1.891, 9.56], [7.184, 9.766, 6.187], [5.627, 4.313, 5.558], [6.888, 3.154, 7.443], [1.428, 3.54, 11.368], [9.786, 10.264, 6.084], [10.114, 6.482, 6.463], [3.222, 9.884, 6.405], [6.782, 3.162, 5.815], [7.144, 3.997, 16.979], [0.224, 8.628, 14.567], [4.653, 4.762, 6.824], [9.652, 3.538, 6.099], [5.708, 6.318, 10.482], [0.826, 6.027, 10.612], [3.261, 10.345, 7.957], [5.8, 2.551, 9.804], [5.679, 2.946, 11.368], [2.224, 6.084, 9.751], [2.146, 9.987, 10.338], [7.861, 4.55, 15.613], [9.175, 4.836, 8.721], [6.327, 1.685, 5.324], [5.993, 0.391, 6.252], [9.048, 9.867, 12.724], [3.071, 9.511, 11.647], [0.166, 2.249, 5.958], [3.303, 5.57, 6.4], [9.918, 4.876, 12.6], [5.41, 5.811, 7.79], [2.508, 6.942, 6.817], [9.34, 0.233, 15.288], [7.817, 0.04, 16.009], [7.708, 8.86, 9.458], [2.224, 7.022, 8.409], [3.272, 8.268, 6.324], [9.987, 6.098, 8.055], [8.67, 9.215, 6.615], [1.891, 0.118, 5.783], [8.062, 8.056, 10.962], [4.352, 3.371, 7.661], [0.563, 0.777, 13.554], [10.084, 5.055, 5.652], [0.534, 0.724, 6.487], [9.666, 4.144, 10.083], [1.067, 7.062, 6.105], [3.668, 0.299, 12.48], [6.099, 1.706, 12.324], [8.748, 9.251, 8.237], [8.274, 3.358, 5.243], [9.363, 3.619, 7.682], [5.638, 2.512, 8.249], [8.317, 5.956, 18.525], [10.174, 10.036, 13.938], [5.026, 6.824, 12.949], [0.17, 4.644, 11.232], [4.597, 10.316, 5.684], [0.81, 0.624, 8.116], [6.348, 6.304, 8.99], [2.733, 3.281, 10.342], [4.612, 7.128, 11.438], [2.168, 0.381, 9.006], [7.698, 5.417, 8.985], [10.315, 6.3, 16.545], [2.613, 4.552, 9.327], [5.258, 0.511, 13.739], [1.691, 4.271, 14.766], [9.796, 8.799, 17.392], [1.867, 0.752, 23.324], [1.713, 9.402, 19.586], [10.463, 0.443, 19.16], [3.616, 7.151, 23.756], [3.616, 9.958, 23.697], [7.115, 9.96, 23.704], [7.118, 1.901, 23.755], [3.617, 4.708, 23.702], [7.216, 1.169, 20.081], [6.338, 3.614, 19.538], [6.784, 4.019, 11.726], [8.856, 4.755, 21.748], [0.76, 2.388, 17.176], [8.865, 7.476, 21.941], [8.866, 0.754, 23.327], [5.365, 10.003, 21.743], [1.707, 7.562, 18.402], [4.448, 10.068, 15.364], [3.226, 6.253, 17.786], [6.441, 7.341, 17.685], [1.867, 6.002, 23.329], [7.795, 6.175, 15.432], [2.244, 8.554, 12.575], [8.855, 10.003, 21.742], [0.31, 3.392, 20.071], [7.114, 4.71, 23.71], [5.365, 4.754, 21.747], [5.368, 0.753, 23.328], [5.289, 10.365, 18.664], [3.841, 10.446, 17.228], [3.529, 8.697, 20.138], [3.616, 1.899, 23.754], [0.117, 3.339, 22.228], [5.366, 3.215, 15.991], [6.386, 5.266, 18.458], [1.864, 4.75, 21.746], [4.061, 8.431, 17.521], [3.618, 8.588, 22.226], [1.867, 2.224, 21.937], [5.367, 7.476, 21.943], [1.864, 9.999, 21.741], [0.982, 8.009, 16.431], [5.392, 1.87, 19.542], [0.114, 9.958, 23.694], [0.117, 7.151, 23.754], [3.64, 2.916, 20.053], [2.572, 0.688, 18.845], [0.117, 8.588, 22.224], [6.796, 3.946, 14.542], [7.116, 3.344, 22.231], [8.492, 10.318, 19.702], [7.118, 7.152, 23.757], [3.617, 3.339, 22.228], [4.762, 1.994, 17.476], [8.384, 7.364, 17.025], [0.118, 1.899, 23.753], [8.865, 6.005, 23.332], [5.369, 2.226, 21.942], [7.244, 8.742, 19.976], [5.344, 8.375, 19.194], [5.368, 6.004, 23.332], [8.867, 2.227, 21.94], [0.115, 4.709, 23.7], [7.422, 8.987, 15.935], [10.466, 0.538, 17.198], [4.699, 6.307, 19.188], [1.866, 7.473, 21.939], [1.961, 4.641, 18.027], [7.116, 8.593, 22.228], [3.21, 6.406, 10.991], [2.294, 2.285, 13.42], [1.719, 6.513, 13.373], [7.446, 6.02, 12.539], [8.357, 2.537, 13.214], [1.67, 9.958, 16.813], [10.359, 5.948, 19.878], [1.83, 2.719, 19.138], [6.852, 1.077, 15.211], [0.628, 4.356, 16.287], [4.411, 2.262, 14.569], [4.395, 8.687, 11.024], [5.271, 7.716, 15.321], [4.745, 4.983, 16.85], [9.298, 3.852, 15.424], [2.566, 6.834, 15.902], [8.322, 0.508, 17.52], [0.012, 8.576, 20.189]]}, "structure_after_r2SCAN": {"cell_angstrom": [10.5, 10.5, 29.0], "elements": "O Si O O O O O O O O O O O Si Si Si O O Si Si O O O O Si Si O Si Si O Si O Si O O O O Si O Si Si O O O Si O O O O O Si O O O O O O O Si O Si O Si O O Si Si Si Si O O O Hf O O Hf Hf O O O O O O O O O O O O Hf O O O Hf O Hf O O O O O O Hf O Hf O O Hf Hf Hf O O Hf O O O Hf Hf O O O O Hf O Hf Hf O Hf O Hf O Hf O O Hf Hf O O O Hf O O O Hf O Sr Sr Sr Sr O Sr Zr O Zr O O Sr O O O O O", "tags": "011001110001000011001101111100011001001110000010100101100001111000110011111211222221112122211112112122211122112122221122112121221122211222111212111111111111111111", "positions_angstrom": [[9.02, 7.674, 6.124], [7.581, 9.548, 11.776], [4.0, 3.356, 11.344], [6.569, 7.898, 8.734], [5.704, 0.952, 7.776], [7.296, 10.239, 10.286], [6.393, 9.527, 12.846], [2.603, 1.881, 9.569], [7.184, 9.766, 6.187], [5.627, 4.313, 5.558], [6.888, 3.154, 7.443], [1.407, 3.562, 11.324], [9.786, 10.264, 6.084], [10.114, 6.482, 6.463], [3.222, 9.884, 6.405], [6.782, 3.162, 5.815], [6.961, 4.039, 16.836], [-0.008, 8.632, 14.36], [4.653, 4.762, 6.824], [9.652, 3.538, 6.099], [5.666, 6.32, 10.45], [0.786, 6.029, 10.567], [3.261, 10.345, 7.957], [5.799, 2.549, 9.792], [5.668, 3.01, 11.33], [2.197, 6.072, 9.73], [2.077, 9.94, 10.295], [7.699, 4.563, 15.476], [9.175, 4.836, 8.721], [6.327, 1.685, 5.324], [5.993, 0.391, 6.252], [8.912, 10.061, 12.553], [3.041, 9.517, 11.585], [0.166, 2.249, 5.958], [3.303, 5.57, 6.4], [9.884, 4.921, 12.557], [5.41, 5.811, 7.79], [2.508, 6.942, 6.817], [9.146, 0.275, 15.086], [7.638, 0.079, 15.836], [7.677, 8.879, 9.428], [2.224, 7.022, 8.409], [3.272, 8.268, 6.324], [9.987, 6.098, 8.055], [8.67, 9.215, 6.615], [1.891, 0.118, 5.783], [8.031, 8.124, 10.934], [4.352, 3.371, 7.661], [0.476, 0.788, 13.48], [10.084, 5.055, 5.652], [0.534, 0.724, 6.487], [9.652, 4.116, 10.067], [1.067, 7.062, 6.105], [3.609, 0.367, 12.311], [6.089, 1.761, 12.264], [8.748, 9.251, 8.237], [8.274, 3.358, 5.243], [9.363, 3.619, 7.682], [5.638, 2.512, 8.249], [8.086, 6.013, 18.356], [10.019, 10.078, 13.786], [5.004, 6.83, 12.887], [0.142, 4.65, 11.204], [4.597, 10.316, 5.684], [0.81, 0.624, 8.116], [6.348, 6.304, 8.99], [2.722, 3.294, 10.311], [4.565, 7.132, 11.39], [2.168, 0.381, 9.006], [7.698, 5.417, 8.985], [10.102, 6.327, 16.384], [2.576, 4.548, 9.278], [5.147, 0.576, 13.62], [1.541, 4.306, 14.595], [9.561, 8.845, 17.192], [1.62, 0.846, 23.024], [1.488, 9.478, 19.322], [10.317, 0.56, 18.904], [3.369, 7.245, 23.456], [3.369, 10.052, 23.397], [6.868, 10.054, 23.404], [6.87, 1.996, 23.455], [3.369, 4.803, 23.402], [7.024, 1.15, 19.798], [6.18, 3.612, 19.385], [6.785, 4.082, 11.636], [8.609, 4.849, 21.448], [0.657, 2.43, 16.927], [8.618, 7.571, 21.641], [8.618, 0.849, 23.027], [5.118, 10.097, 21.443], [1.482, 7.585, 18.192], [4.255, 10.133, 15.171], [3.03, 6.291, 17.586], [6.202, 7.338, 17.453], [1.619, 6.097, 23.029], [7.648, 6.185, 15.253], [2.285, 8.579, 12.587], [8.608, 10.098, 21.442], [0.049, 3.471, 19.78], [6.867, 4.805, 23.41], [5.118, 4.849, 21.447], [5.12, 0.848, 23.028], [5.096, 10.383, 18.434], [3.651, 10.496, 17.041], [3.298, 8.761, 19.86], [3.369, 1.993, 23.454], [-0.13, 3.434, 21.929], [5.204, 3.257, 15.832], [6.17, 5.286, 18.321], [1.617, 4.845, 21.446], [3.845, 8.462, 17.296], [3.371, 8.683, 21.926], [1.62, 2.318, 21.637], [5.119, 7.57, 21.643], [1.616, 10.094, 21.441], [0.755, 8.031, 16.27], [5.205, 1.868, 19.358], [-0.133, 10.053, 23.394], [-0.13, 7.245, 23.454], [3.427, 3.002, 19.781], [2.413, 0.738, 18.633], [-0.13, 8.682, 21.924], [6.662, 3.962, 14.386], [6.869, 3.439, 21.931], [8.338, 10.324, 19.413], [6.871, 7.247, 23.457], [3.37, 3.434, 21.928], [4.582, 2.023, 17.276], [8.159, 7.394, 16.853], [-0.129, 1.994, 23.453], [8.618, 6.099, 23.032], [5.122, 2.321, 21.642], [7.033, 8.783, 19.694], [5.127, 8.407, 18.969], [5.12, 6.098, 23.032], [8.619, 2.322, 21.64], [-0.132, 4.803, 23.4], [7.214, 9.038, 15.762], [10.298, 0.625, 16.954], [4.477, 6.342, 18.994], [1.619, 7.568, 21.639], [1.748, 4.703, 17.841], [6.869, 8.688, 21.928], [3.165, 6.394, 10.975], [2.174, 2.305, 13.347], [1.564, 6.546, 13.276], [7.394, 6.066, 12.56], [8.314, 2.546, 13.139], [1.458, 9.978, 16.646], [10.199, 6.002, 19.592], [1.609, 2.75, 18.942], [6.685, 1.144, 15.076], [0.475, 4.406, 16.115], [4.29, 2.328, 14.384], [4.346, 8.68, 10.944], [5.057, 7.781, 15.158], [4.537, 5.001, 16.682], [9.133, 3.852, 15.298], [2.33, 6.861, 15.707], [8.165, 0.575, 17.31], [-0.264, 8.707, 19.885]]}, "run_times": ["melt and quench of 2 cells with the learned potential PET-MAD, 64 runs (162 atoms): 3,407 to 6,170 s each on 4 vCPUs (AMD EPYC).", "r²SCAN relaxation, 128 runs (162 atoms): 111 to 1,262 s each on 16 vCPUs (AMD EPYC, Intel Xeon).", "HSE06 single point, 4 runs (162 atoms): 439 to 702 s each on 16 vCPUs (AMD EPYC)."]}